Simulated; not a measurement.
{"formula": "RbPu(AsO4)2", "space_group": "P-1", "property": "relaxed structure and formation energy", "method": {"name": "r²SCAN", "program": "dft", "known_error": "On compounds of Pa to Cm in our tests, with or without rVV10, it missed over 50 measured formation enthalpies by 0.07 to 0.08 eV per atom and 147 volumes by 2.2% on average."}, "notes": ["A learned potential took the relaxation's first steps, and DFT finished it. No distortion of lower symmetry was looked for, except any that an order of spins or orbitals brings, so the crystal may be unstable against one.", "The values with spin–orbit coupling rest on a further run, with no atom moved and the spins started along c. All the others leave it out. With Pa to Cm we haven't tested the coupling's effect on the formation energy against measurement, and it can differ much between functionals and between programs.", "The hull is built from a list of measured and predicted phases of these elements, in the same method. Most of those were relaxed by a learned potential and then loosely by DFT, which in a few left the potential's cell as it was.", "In our tests the cohesive energies of Th to Cm missed by up to 1 eV per atom.", "The density takes Pu's mass number as 244.", "A label such as O1 counts that element's sites, in the structure's order.", "Our list of phases has no other structure of this formula, so none was compared.", "A partly filled 5f shell has several states in r²SCAN, and a calculation can end in one that is up to 0.1 eV per atom above the lowest, with another gap and another ranking of the magnetic orders. An order of the 5f electrons can distort a crystal far more here than it really does: in our tests it strained a cubic one by 3.5%.", "The moments on plutonium are the spins alone, without the orbital moment, which opposes the spin and is usually as large or larger. The real moments on plutonium, and their order, may be quite different, or they may vanish.", "Plutonium has no stable isotope, so this crystal is radioactive.", "Its gap is called direct or indirect in the zone of the magnetic cell, which is twice as large as the crystal's primitive cell and folds its bands. r²SCAN puts the filled 5f levels of plutonium too high and the empty ones too low, so the real gap may be much wider than r²SCAN's, as it was by 1.5 to 2 eV in our tests of three dioxides.", "r²SCAN can choose the wrong magnetic order, or give one to a crystal that really has none."], "caution": "Some of these results are doubtful; see the notes after them.", "structure": {"cell": {"a": 5.205, "b": 5.471, "c": 9.05, "alpha": 73.45, "beta": 76.34, "gamma": 62.73}, "sites": [["Rb", "1a", 0, 0, 0], ["Pu", "1h", 0.5, 0.5, 0.5], ["As", "2i", 0.2022, 0.22, 0.2928], ["O", "2i", 0.1666, 0.5855, 0.6956], ["O", "2i", 0.2424, 0.8773, 0.3536], ["O", "2i", 0.3098, 0.2822, 0.438], ["O", "2i", 0.3631, 0.2815, 0.1178]], "relaxed_in": "r²SCAN", "before_relaxation": {"source": "a calculated one from the Alexandria database", "space_group": "R-3m", "cell": {"a": 5.74, "c": 27.007}, "sites": [["Rb", "3a", 0, 0, 0], ["Pu", "3b", 0, 0, 0.5], ["As", "6c", 0, 0, 0.238], ["O", "6c", 0, 0, 0.2996], ["O", "18h", 0.1616, 0.8384, 0.2136]]}}, "values": {"formation_energy_eV_per_atom": -1.919, "energy_above_hull_meV_per_atom": 42, "cohesive_energy_eV_per_atom": 4.62, "band_gap_eV": 1.34, "gap_is_direct": false, "least_direct_gap_eV": 1.39, "density_g_per_cm3": 4.63, "volume_Å3_per_atom": 18.16, "magnetic_order": "antiferromagnetic", "kind_of_order_is_decided_in_this_method": false, "net_moment_μB_per_formula_unit": 0.0, "formation_energy_with_spin_orbit_eV_per_atom": -1.948, "band_gap_with_spin_orbit_eV": 1.34, "dimensions_of_bonding": 3, "is_polar": false, "nearest_neighbours_Å": {"As–O": 1.63, "Pu–O": 2.11, "Rb–O": 3.01}, "neighbours": {"Rb": "8 O (2 at 3.01 and 6 at 3.41 to 3.49 Å, the nearest two 180° apart) [2 more O at 3.76 Å]", "Pu": "6 O (2 at 2.11, 2 at 2.14 and 2 at 2.15 Å) [PuO₆ octahedron]", "As": "4 O (1 at 1.63, 2 at 1.71 and 1 at 1.72 Å) [AsO₄ tetrahedron, angles 104 to 117°]", "O1 and O3": "1 As at 1.71 Å and 1 Pu at 2.11 to 2.15 Å", "O2": "1 As at 1.72 Å, 1 Pu at 2.14 Å and 1 Rb at 3.49 Å", "O4": "1 As at 1.63 Å and 3 Rb (1 at 3.01, 1 at 3.41 and 1 at 3.45 Å)"}, "shortest_distances_of_other_pairs_Å": {"Rb–As": 3.72}, "lowest_mixture_of_other_formulas": [{"formula": "RbAs3O8", "space_group": "C2/c", "share_of_atoms": 0.5, "formation_energy_eV_per_atom": -1.436, "structure_is_by_analogy": true}, {"formula": "PuO2", "space_group": "Fm-3m", "share_of_atoms": 0.25, "formation_energy_eV_per_atom": -3.581, "structure_is_from": "the Materials Project"}, {"formula": "RbAsO3", "space_group": "P2_1/c", "share_of_atoms": 0.208, "formation_energy_eV_per_atom": -1.665, "structure_is_from": "Alexandria"}, {"formula": "O2", "space_group": "C2/m", "share_of_atoms": 0.042, "formation_energy_eV_per_atom": -0.028, "structure_is_from": "the Materials Project"}], "energy_above_that_mixture_meV_per_atom": 42}, "notes_on_the_results": {"notes": ["The crystal's relaxation began in space group R-3m with 12 atoms in the primitive cell, and didn't keep that symmetry.", "Through its 6 O, Pu shares corners with 6 As. Through its 4 O, As shares corners with 3 Pu. That count leaves out Rb.", "The formation energy is relative to bcc Rb, distorted δ-Pu (not its usual form, antiferromagnetic in r²SCAN, unlike the real metal), black As (not its usual form) and O₂ molecules.", "The magnetic order is undecided, since the states that were compared may fill their orbitals differently.", "The starting structure's symmetry leaves electrons in a partly filled degenerate level, so strains that split it were tried too, and led to this state.", "Spin–orbit coupling, which the search of orders leaves out, splits an f shell's levels by itself, so the real crystal may gain nothing by distorting."]}, "run_times": {"relaxation_and_ground_state": ["The learned potential PET-OMat, first guess at the structure, which DFT may not use (12 atoms): 15 s on 4 vCPUs (Intel Xeon).", "r²SCAN single point, 9 runs (12 atoms): from 15 s (108 k-points, light settings) to 75 s (200 k-points, spin-polarised, light settings) on 4 vCPUs (Intel Xeon), summing to 8.3 min.", "r²SCAN single point, 28 runs (spin-polarised): from 10 s (12 atoms, 108 k-points, light settings) to 5.2 min (24 atoms, 54 k-points, light settings) on 16 vCPUs (Intel Xeon), summing to 30 min.", "r²SCAN relaxation, 7 runs (spin-polarised): from 33 s (12 atoms, 96 k-points, 2 steps) to 21 min (24 atoms, 24 k-points, 19 steps) on 16 vCPUs (Intel Xeon), summing to 42 min.", "r²SCAN relaxation, with its SCF unconverged (24 atoms, 24 k-points, spin-polarised): 76 s on 16 vCPUs (Intel Xeon).", "r²SCAN single point with band energies, 3 runs (24 atoms, spin-polarised): from 32 s (16 k-points, bands at 12 k-points) to 3.0 min (96 k-points, bands at 69 k-points) on 16 vCPUs (Intel Xeon), summing to 5.5 min.", "r²SCAN+SOC single point with band energies (24 atoms, 16 k-points, bands at 12 k-points): 7.0 min on 16 vCPUs (Intel Xeon).", "Together these used 23 vCPU-hours."]}}